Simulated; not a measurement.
{"material": "amorphous Hf₀.₉Ti₀.₁O₂ on monolayer MoS₂", "family": "amorphous insulators on monolayer channels", "design": {"channel": "MoS2", "host": "Hf", "guest": "Ti", "share": 0.1, "nitrogen": 0}, "what": "one periodic stack of amorphous Hf₀.₉Ti₀.₁O₂ and monolayer MoS₂, with two interfaces", "formula": "Hf33Mo12Ti4H8O78S24", "method": "A stack is periodic, with one perfect trigonal prismatic sheet of 12 formula units between the two faces of a film of the insulator. The film was melted and quenched alone by the learned potential PET-MAD, with every mass set to 25 u, and four hydrogens on each face, which extra anions balance (two H₂O in an oxide). Restraints kept it within 21 Å, the anions apart, and each hydrogen on an anion near its face. That potential, with D3's dispersion, laid the sheet on the film and set the stack's height. Then r²SCAN+rVV10 relaxed its atoms for up to about eight steps at Γ, and r²SCAN at one other k-point lined up the sheet and the film's middle by the potentials at their atoms. The insulator's edges are medians over 6 cells of the glass alone, which PET-MAD quenched and r²SCAN relaxed. They are from PBE0 with 1/ε∞ of exact exchange, in one snapshot of PET-MAD's zero-point and 300 K vibrations. The sheet is cut from the 2H crystal, as r²SCAN+rVV10 relaxes that. Its edges are the free sheet's in HSE06, each moved as spin–orbit coupling moves r²SCAN's. The code is our DFT code, but for the crystal, the spin–orbit shifts and the glass's ε∞, which are VASP's.", "check_against_measurements": {"summary": "This method failed its check, against 20 barriers for holes by photoemission on MoS₂ and WS₂ of one or more layers. A change of insulator was 1.31 eV off (root mean square), where 0.5 was allowed and predicting no change gives 1.28. The values were 1.0 eV off, and the worst, one each of TiO₂ and ZnO, 2.5 eV. Three changes of channel on silica were 0.95 eV off, against 0.57. Six conduction edges by internal photoemission were from 0.4 eV too low to 1.4 eV too high. These figures are from before hydrogen was tethered to the anions in the melt. The channel's gap, which the barrier for electrons subtracts, is unchecked, as are the density, the permittivity and the bonds.", "properties": {}}, "caveats": ["The barriers rest on the dipoles of the film's faces, which the potential and the assumed amount of hydrogen set, and the standard errors leave that out. The potential feels no long-range field, and nothing keeps a film unpolarised. So a stack's barriers are for the film's middle, between faces whose own can differ by 2 eV. An insulator that is grown on a sheet may meet it quite differently, and its screening of the sheet's gap isn't included.", "A stack has a gap if r²SCAN gives it over 0.3 eV at its one k-point. The others are averaged in, and the mean is unsound if they are the majority.", "By our own rule, a cell is partly crystallised if its cations' strongest Bragg peak is over half a perfect crystal's. Glassy ones have 0.15 to 0.4 of it, and some lie between.", "The hybrid's gaps of these glasses can miss those of real films by about 2 eV either way. Silica's is 9.9 eV against a measured 8.9 (Afanas'ev and Stesmans, 2000).", "The quick quench leaves defects in some films, such as molecules of water, or silicon with under four anions."], "against_photoemission": "This very pair wasn't compared. In the check's HfO₂ on multilayer MoS₂, the barrier for holes is 0.19 eV above the median of 2 series of measurements (whose values span 0.2 eV). This design may miss by another amount.", "this_stack": {"electron_barrier_ev": 2.305, "hole_barrier_ev": 1.426, "r2scan_gap_at_one_k_point_ev": 2.057}, "mean_of_all_stacks": {"electron_barrier_ev": 1.972, "hole_barrier_ev": 1.765, "percent_with_a_gap": 100.0}, "partly_crystallised": false, "strongest_bragg_peak_of_the_cations": 0.233, "closest_pair_across_without_hydrogen": {"atoms": "S–O", "angstrom": 2.94}, "hydrogens_on_no_anion": 0, "oxygens_with_two_or_more_hydrogens": 0, "quench_ps": 13.8, "structure_from_learned_potential": {"lattice_angstrom": [[11.0, 0.0, 0.0], [-5.5, 9.526, 0.0], [0.0, 0.0, 22.93]], "sites_fractional": [["Mo", 0.1612, 0.6458, 0.0626], ["S", 0.8292, 0.3123, 0.9925], ["S", 0.8255, 0.3124, 0.1278], ["Mo", 0.3276, 0.9806, 0.0614], ["S", 0.9984, 0.6464, 0.9933], ["S", 0.9931, 0.6455, 0.1289], ["Mo", 0.1614, 0.1465, 0.0619], ["S", 0.8289, 0.8138, 0.9935], ["S", 0.8313, 0.8128, 0.1275], ["Mo", 0.3266, 0.4788, 0.0636], ["S", 0.9953, 0.1469, 0.9938], ["S", 0.994, 0.1458, 0.1296], ["Mo", 0.4941, 0.8136, 0.0633], ["S", 0.1626, 0.4801, 0.995], ["S", 0.1594, 0.4793, 0.1308], ["Mo", 0.4927, 0.3116, 0.0607], ["S", 0.1627, 0.9822, 0.9933], ["S", 0.161, 0.9792, 0.1291], ["Mo", 0.661, 0.6461, 0.061], ["S", 0.3263, 0.3144, 0.9943], ["S", 0.3283, 0.3117, 0.1303], ["Mo", 0.8284, 0.9801, 0.0614], ["S", 0.4902, 0.6457, 0.9963], ["S", 0.4971, 0.6473, 0.1306], ["Mo", 0.6603, 0.1461, 0.0602], ["S", 0.3272, 0.8128, 0.9952], ["S", 0.327, 0.8147, 0.1301], ["Mo", 0.8287, 0.4794, 0.0597], ["S", 0.4928, 0.1456, 0.9926], ["S", 0.4948, 0.1469, 0.1286], ["Mo", 0.9972, 0.813, 0.0603], ["S", 0.659, 0.4791, 0.9927], ["S", 0.6618, 0.4787, 0.1272], ["Mo", 0.9947, 0.3129, 0.0618], ["S", 0.6599, 0.9771, 0.9938], ["S", 0.6628, 0.9829, 0.1293], ["O", 0.6352, 0.8453, 0.6294], ["O", 0.8551, 0.6299, 0.873], ["O", 0.8772, 0.834, 0.6704], ["Hf", 0.7188, 0.3578, 0.2963], ["O", 0.7609, 0.186, 0.7289], ["O", 0.1147, 0.4587, 0.72], ["O", 0.4055, 0.3116, 0.8368], ["Hf", 0.8973, 0.1815, 0.396], ["O", 0.6696, 0.0284, 0.5251], ["O", 0.1701, 0.0723, 0.6068], ["O", 0.2847, 0.4369, 0.5212], ["Hf", 0.3733, 0.0523, 0.3233], ["O", 0.5529, 0.581, 0.6815], ["O", 0.4891, 0.3978, 0.4717], ["O", 0.9765, 0.5446, 0.5083], ["O", 0.6473, 0.2973, 0.4837], ["Hf", 0.9618, 0.5791, 0.5967], ["Hf", 0.8073, 0.8802, 0.4189], ["Ti", 0.2445, 0.2658, 0.5575], ["Hf", 0.7651, 0.6027, 0.7029], ["O", 0.5476, 0.1801, 0.2791], ["O", 0.9111, 0.0674, 0.4674], ["O", 0.8253, 0.3049, 0.3673], ["O", 0.906, 0.0297, 0.3465], ["Hf", 0.7659, 0.7827, 0.5819], ["O", 0.4963, 0.6624, 0.7876], ["O", 0.0973, 0.6882, 0.6663], ["O", 0.9839, 0.6158, 0.4013], ["O", 0.4449, 0.322, 0.5857], ["O", 0.7666, 0.5689, 0.4703], ["Ti", 0.0948, 0.4345, 0.5144], ["O", 0.5997, 0.3559, 0.6852], ["Hf", 0.2515, 0.4323, 0.3383], ["Hf", 0.1131, 0.0799, 0.3518], ["O", 0.6997, 0.9959, 0.4058], ["Hf", 0.8282, 0.4209, 0.4398], ["O", 0.0649, 0.2535, 0.5538], ["O", 0.2142, 0.9499, 0.8524], ["O", 0.2849, 0.8498, 0.331], ["O", 0.662, 0.5231, 0.775], ["Hf", 0.6058, 0.4617, 0.853], ["O", 0.1824, 0.2582, 0.2857], ["O", 0.6852, 0.5062, 0.2598], ["Hf", 0.2011, 0.7015, 0.3891], ["O", 0.6059, 0.064, 0.6447], ["O", 0.0825, 0.0108, 0.7787], ["O", 0.9208, 0.3023, 0.4745], ["Hf", 0.415, 0.6159, 0.4752], ["O", 0.2934, 0.2108, 0.7193], ["Hf", 0.5262, 0.9465, 0.4507], ["O", 0.8886, 0.3906, 0.8083], ["O", 0.0419, 0.7798, 0.5597], ["Hf", 0.079, 0.0023, 0.6903], ["O", 0.8671, 0.4829, 0.6864], ["Hf", 0.9994, 0.8185, 0.8259], ["O", 0.4682, 0.0804, 0.7996], ["Hf", 0.443, 0.1912, 0.4567], ["O", 0.4898, 0.0745, 0.4004], ["O", 0.4195, 0.5529, 0.2716], ["O", 0.8484, 0.863, 0.8406], ["O", 0.0017, 0.8945, 0.4049], ["Hf", 0.4291, 0.3679, 0.671], ["O", 0.2592, 0.1417, 0.5026], ["Ti", 0.2695, 0.8228, 0.6803], ["Hf", 0.783, 0.0362, 0.6737], ["O", 0.4317, 0.0322, 0.5138], ["O", 0.7292, 0.8388, 0.2392], ["Hf", 0.2261, 0.9623, 0.5466], ["O", 0.7178, 0.7061, 0.3499], ["O", 0.6136, 0.6544, 0.8841], ["O", 0.6741, 0.4164, 0.3746], ["Hf", 0.0105, 0.5419, 0.7584], ["Hf", 0.3303, 0.8655, 0.8185], ["O", 0.7633, 0.389, 0.5828], ["Hf", 0.0723, 0.3361, 0.6533], ["O", 0.4432, 0.7827, 0.5187], ["O", 0.4498, 0.8129, 0.8686], ["Hf", 0.9843, 0.7441, 0.4683], ["O", 0.1936, 0.8407, 0.4638], ["O", 0.7117, 0.0442, 0.8473], ["O", 0.3184, 0.1623, 0.3833], ["O", 0.3268, 0.9327, 0.6121], ["O", 0.8596, 0.825, 0.502], ["Hf", 0.6667, 0.8476, 0.8305], ["O", 0.6559, 0.3179, 0.8673], ["O", 0.6196, 0.7192, 0.4464], ["Hf", 0.6311, 0.4543, 0.5432], ["Hf", 0.4976, 0.9147, 0.5859], ["O", 0.2373, 0.9457, 0.7227], ["O", 0.936, 0.6987, 0.7546], ["Hf", 0.7154, 0.2753, 0.6572], ["O", 0.8913, 0.4024, 0.2539], ["O", 0.166, 0.5457, 0.3324], ["O", 0.1106, 0.2685, 0.3873], ["O", 0.258, 0.3605, 0.6327], ["O", 0.9969, 0.1344, 0.6899], ["O", 0.4148, 0.51, 0.3909], ["O", 0.1995, 0.5528, 0.4554], ["O", 0.5877, 0.6178, 0.5493], ["O", 0.1921, 0.0237, 0.2897], ["O", 0.867, 0.2271, 0.6221], ["O", 0.0889, 0.488, 0.5922], ["Hf", 0.7035, 0.2036, 0.8137], ["O", 0.7836, 0.6122, 0.6068], ["Hf", 0.6389, 0.6516, 0.2723], ["O", 0.1339, 0.6983, 0.8153], ["Hf", 0.5032, 0.7317, 0.7014], ["O", 0.6779, 0.8914, 0.7412], ["Hf", 0.3066, 0.1287, 0.7965], ["Hf", 0.6106, 0.5409, 0.4098], ["O", 0.3771, 0.7438, 0.6403], ["O", 0.8649, 0.0024, 0.5889], ["O", 0.3727, 0.7992, 0.744], ["Ti", 0.8641, 0.1209, 0.536], ["O", 0.4069, 0.7622, 0.4117], ["H", 0.9826, 0.4502, 0.2722], ["H", 0.2188, 0.2418, 0.2502], ["H", 0.3816, 0.5692, 0.2363], ["H", 0.7947, 0.9231, 0.2596], ["H", 0.8881, 0.5636, 0.877], ["H", 0.6934, 0.6916, 0.9103], ["H", 0.4452, 0.8162, 0.9107], ["H", 0.415, 0.6113, 0.8117]]}, "structure_after_r2scan": {"lattice_angstrom": [[11.0, 0.0, 0.0], [-5.5, 9.526, 0.0], [0.0, 0.0, 22.93]], "sites_fractional": [["Mo", 0.0817, 0.5453, 0.0654], ["S", 0.7481, 0.2129, 0.997], ["S", 0.7471, 0.2119, 0.1335], ["Mo", 0.2482, 0.8794, 0.0651], ["S", 0.9154, 0.5458, 0.9976], ["S", 0.9157, 0.5446, 0.1339], ["Mo", 0.0809, 0.0451, 0.0657], ["S", 0.7503, 0.7134, 0.0003], ["S", 0.7462, 0.7098, 0.1344], ["Mo", 0.2468, 0.3778, 0.0653], ["S", 0.9139, 0.0451, 0.9978], ["S", 0.9163, 0.0483, 0.1339], ["Mo", 0.4153, 0.713, 0.0655], ["S", 0.081, 0.3786, 0.9971], ["S", 0.0813, 0.3788, 0.1338], ["Mo", 0.4148, 0.2121, 0.0648], ["S", 0.0798, 0.8777, 0.9974], ["S", 0.0827, 0.8796, 0.1342], ["Mo", 0.5804, 0.5441, 0.0659], ["S", 0.2469, 0.2113, 0.997], ["S", 0.2486, 0.2119, 0.1334], ["Mo", 0.7487, 0.8801, 0.0672], ["S", 0.414, 0.5448, 0.9976], ["S", 0.413, 0.5448, 0.1332], ["Mo", 0.5815, 0.0459, 0.0652], ["S", 0.2485, 0.7125, 0.9971], ["S", 0.2484, 0.7131, 0.1334], ["Mo", 0.7483, 0.3792, 0.0655], ["S", 0.4151, 0.0455, 0.9966], ["S", 0.4146, 0.0459, 0.1332], ["Mo", 0.9161, 0.7116, 0.0667], ["S", 0.5817, 0.3803, 0.997], ["S", 0.5805, 0.3771, 0.1336], ["Mo", 0.9145, 0.2128, 0.0654], ["S", 0.584, 0.8795, 0.998], ["S", 0.5809, 0.8798, 0.1343], ["O", 0.6556, 0.8743, 0.6268], ["O", 0.8623, 0.6532, 0.8703], ["O", 0.8972, 0.8753, 0.6702], ["Hf", 0.749, 0.3803, 0.2954], ["O", 0.7808, 0.2135, 0.7289], ["O", 0.1255, 0.4897, 0.7186], ["O", 0.423, 0.344, 0.8321], ["Hf", 0.9303, 0.2186, 0.3947], ["O", 0.6971, 0.066, 0.5235], ["O", 0.1938, 0.1056, 0.6077], ["O", 0.3108, 0.4726, 0.5229], ["Hf", 0.3995, 0.0844, 0.3234], ["O", 0.5762, 0.609, 0.6772], ["O", 0.5152, 0.4307, 0.4711], ["O", 0.998, 0.5757, 0.5087], ["O", 0.6732, 0.3314, 0.4836], ["Hf", 0.9828, 0.6123, 0.5959], ["Hf", 0.8345, 0.9153, 0.4168], ["Ti", 0.2721, 0.3034, 0.5592], ["Hf", 0.7964, 0.6577, 0.7001], ["O", 0.5708, 0.2139, 0.2779], ["O", 0.9408, 0.1042, 0.4661], ["O", 0.8561, 0.3413, 0.3665], ["O", 0.9339, 0.0651, 0.3443], ["Hf", 0.7872, 0.8184, 0.5781], ["O", 0.5128, 0.6841, 0.7825], ["O", 0.1125, 0.7202, 0.6669], ["O", 0.0122, 0.6473, 0.4011], ["O", 0.4725, 0.3625, 0.5871], ["O", 0.7919, 0.6026, 0.4687], ["Ti", 0.1209, 0.4717, 0.5152], ["O", 0.5774, 0.3174, 0.6882], ["Hf", 0.2902, 0.4657, 0.3349], ["Hf", 0.1406, 0.1134, 0.3498], ["O", 0.7305, 0.034, 0.4048], ["Hf", 0.8536, 0.4541, 0.4391], ["O", 0.0907, 0.2892, 0.5544], ["O", 0.2307, 0.9786, 0.8537], ["O", 0.3124, 0.8828, 0.3313], ["O", 0.6772, 0.5419, 0.7654], ["Hf", 0.6246, 0.4938, 0.8452], ["O", 0.2145, 0.2911, 0.2814], ["O", 0.7508, 0.5452, 0.256], ["Hf", 0.2301, 0.7319, 0.3885], ["O", 0.6344, 0.0929, 0.6426], ["O", 0.0982, 0.0379, 0.7799], ["O", 0.9508, 0.3392, 0.4732], ["Hf", 0.4456, 0.6502, 0.476], ["O", 0.2996, 0.2335, 0.7198], ["Hf", 0.5562, 0.9817, 0.4494], ["O", 0.9016, 0.4215, 0.8063], ["O", 0.0646, 0.8129, 0.5587], ["Hf", 0.1043, 0.0439, 0.6916], ["O", 0.873, 0.5179, 0.6871], ["Hf", 0.0158, 0.8509, 0.8283], ["O", 0.485, 0.1069, 0.8011], ["Hf", 0.4678, 0.2233, 0.4569], ["O", 0.5176, 0.1098, 0.4003], ["O", 0.4779, 0.5766, 0.2723], ["O", 0.8592, 0.8901, 0.8418], ["O", 0.0304, 0.9304, 0.4032], ["Hf", 0.4533, 0.3921, 0.6743], ["O", 0.2876, 0.1789, 0.5043], ["Ti", 0.2888, 0.8519, 0.6805], ["Hf", 0.8036, 0.064, 0.6722], ["O", 0.4559, 0.0639, 0.5147], ["O", 0.8073, 0.8808, 0.2411], ["Hf", 0.2486, 0.9969, 0.5476], ["O", 0.7548, 0.7351, 0.3489], ["O", 0.6135, 0.6728, 0.8805], ["O", 0.6971, 0.4459, 0.3722], ["Hf", 0.0219, 0.5733, 0.7572], ["Hf", 0.3442, 0.8926, 0.8162], ["O", 0.7817, 0.4236, 0.5844], ["Hf", 0.0941, 0.3677, 0.6526], ["O", 0.478, 0.8199, 0.518], ["O", 0.4628, 0.8362, 0.8666], ["Hf", 0.0117, 0.7794, 0.4661], ["O", 0.2194, 0.8759, 0.4637], ["O", 0.7216, 0.0694, 0.8459], ["O", 0.3426, 0.1929, 0.3833], ["O", 0.3476, 0.9677, 0.6137], ["O", 0.8843, 0.8596, 0.4994], ["Hf", 0.678, 0.874, 0.8283], ["O", 0.6712, 0.3499, 0.8645], ["O", 0.6472, 0.7547, 0.4419], ["Hf", 0.6545, 0.489, 0.5424], ["Hf", 0.5177, 0.951, 0.5839], ["O", 0.2615, 0.9717, 0.7278], ["O", 0.9561, 0.7393, 0.7554], ["Hf", 0.7355, 0.3044, 0.6581], ["O", 0.8948, 0.3754, 0.2466], ["O", 0.2076, 0.5814, 0.332], ["O", 0.1422, 0.3042, 0.3837], ["O", 0.2817, 0.3893, 0.6357], ["O", 0.0174, 0.1678, 0.6902], ["O", 0.4397, 0.5422, 0.3927], ["O", 0.2289, 0.5931, 0.4583], ["O", 0.61, 0.6539, 0.5448], ["O", 0.2208, 0.0566, 0.2882], ["O", 0.8908, 0.2605, 0.6216], ["O", 0.1116, 0.5231, 0.593], ["Hf", 0.7159, 0.2303, 0.8121], ["O", 0.807, 0.6514, 0.6053], ["Hf", 0.7011, 0.6878, 0.2686], ["O", 0.1475, 0.7267, 0.8154], ["Hf", 0.5218, 0.7583, 0.6972], ["O", 0.6943, 0.9163, 0.7393], ["Hf", 0.3236, 0.1556, 0.7969], ["Hf", 0.6375, 0.5727, 0.4083], ["O", 0.3966, 0.7773, 0.6379], ["O", 0.8884, 0.0365, 0.5871], ["O", 0.3902, 0.8226, 0.7426], ["Ti", 0.8902, 0.1566, 0.5345], ["O", 0.4353, 0.7978, 0.4118], ["H", 0.9941, 0.4315, 0.2534], ["H", 0.2492, 0.2657, 0.2478], ["H", 0.4415, 0.5571, 0.2326], ["H", 0.8523, 0.9618, 0.2666], ["H", 0.8952, 0.5868, 0.8752], ["H", 0.6826, 0.7063, 0.9116], ["H", 0.4227, 0.7617, 0.8952], ["H", 0.429, 0.6259, 0.8045]]}, "definitions": "The barrier for holes is the channel's valence edge less the insulator's, and that for electrons is the insulator's conduction edge less the channel's. By our own rule, the glass's valence edge passes over one filled level for every 20 anions, which in oxides usually puts it 0.2 to 0.7 eV under the highest, and with nitrogen can put it further. Its conduction edge passes over up to as many empty levels that are spread over fewer than ten atoms.", "run_times": ["r²SCAN and HSE06 on the channel in our DFT code, 2 runs (3 to 12 atoms): 8 to 30 s each on 16 vCPUs (AMD EPYC, Intel Xeon).", "melt, quench and vibrations of the glass with PET-MAD, 6 runs (99 atoms): 1,401 to 1,451 s each on 4 vCPUs (AMD EPYC).", "r²SCAN relaxation of the glass in our DFT code, 6 runs (99 atoms): 182 to 562 s each on 16 vCPUs (AMD EPYC).", "levels of the glass in our DFT code, once with HSE06 and twice with dielectric-dependent PBE0, 6 runs (99 atoms): 435 to 839 s each on 16 vCPUs (AMD EPYC, Intel Xeon).", "melt and quench of the film with PET-MAD, 16 runs (123 atoms): 1,902 to 2,553 s each on 4 vCPUs (AMD EPYC).", "relaxation of the sheet on the film with PET-MAD and D3, 16 runs (159 atoms): 427 to 635 s each on 4 vCPUs (AMD EPYC).", "r²SCAN+rVV10 relaxation of the stack in our DFT code, 16 runs (159 atoms): 98 to 175 s each on 16 vCPUs (AMD EPYC, Intel Xeon)."]}